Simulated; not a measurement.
{"material": "amorphous Sc₀.₉Lu₀.₁O₁.₅ on GaN", "family": "amorphous insulators on GaN and silicon carbide", "design": {"channel": "GaN", "host": "Sc", "guest": "Lu", "share": 0.1, "nitrogen": 0}, "what": "one periodic stack of amorphous Sc₀.₉Lu₀.₁O₁.₅ and GaN(0001), with two interfaces", "formula": "Ga120Lu4Sc40H18N120O75", "method": "Quenched from the melt with the learned potential PET-MAD, and partly relaxed in r²SCAN with the channel's inner planes held. The barriers use this stack's line-up, HSE06 edges for the channel, and dielectric-dependent PBE0 edges for the vibrating glass. The channel is two mirrored halves, whose backs are capped with hydrogen and face each other across a gap.", "check_against_measurements": {"summary": "Barriers for holes were compared with 18 photoemission values from three groups, mostly of simple oxides on GaN. A change of insulator within one group's values was 0.63 eV off, against 1.03 eV for predicting no change, but among the metal oxides alone it was hardly better than predicting no change. Barriers for electrons failed the same check (1.6 eV off, no better than no change), and oxynitrides, the interface's own dipole and the other properties are unchecked.", "properties": {"barrier for holes": {"bar": "missed, with an error in a change of 0.63 eV, where 0.5 was allowed and predicting no change gives 1.03", "least_change_taken_as_resolved": "0.65 eV"}}, "failed": {"barrier for electrons": "an error in a change of 1.63 eV, against a bar of 0.50 and 1.60 for predicting no change"}}, "known_limit": "Against 12 measured cases on GaN and SiC, ten of this method's conduction edges were within about 0.8 eV, as often high as low. MgO's was about 3 eV too low, and that of an oxide of Al and Ti 1.5 eV too high. So a change in the barrier for electrons between insulators was no better than predicting none.", "caveats": ["By our own rule, a cell is partly crystallised if its cations' strongest Bragg peak is over half a perfect crystal's. Glassy ones have 0.15 to 0.4 of it, and some lie between.", "The hybrid's gaps of these glasses can miss those of real films by about 2 eV either way. Silica's is 9.9 eV against a measured 8.9 (Afanas'ev and Stesmans, 2000), and MgO's barriers on GaN are 2.3 eV for holes and 0.1 for electrons, against a measured 1.2 and 2.8 (Supardan and colleagues, 2019)."], "quench_ps": 13.8, "partly_crystallised": false, "strongest_bragg_peak_of_the_cations": 0.363, "barriers_ev": {"electrons": 1.876, "holes": 0.86}, "r2scan_gap_at_one_k_point_ev": 2.388, "largest_force_left_ev_angstrom": 0.051, "structure_from_learned_potential": {"lattice_angstrom": [[9.567, 5.524, 0.0], [-9.567, 5.524, 0.0], [0.0, 0.0, 46.724]], "sites_fractional": [["Ga", 0.0017, 0.4993, 0.6002], ["Ga", 0.1703, 0.8321, 0.6005], ["Ga", 0.003, 0.0008, 0.5999], ["Ga", 0.1676, 0.3338, 0.5999], ["Ga", 0.335, 0.6653, 0.6015], ["Ga", 0.3364, 0.1662, 0.5987], ["Ga", 0.5024, 0.4997, 0.6005], ["Ga", 0.6702, 0.8338, 0.5996], ["Ga", 0.502, 0.9979, 0.601], ["Ga", 0.6705, 0.3341, 0.6], ["Ga", 0.8363, 0.6654, 0.6001], ["Ga", 0.8353, 0.1662, 0.601], ["N", 0.1685, 0.6652, 0.587], ["N", 0.3353, 0.9986, 0.5866], ["N", 0.1693, 0.167, 0.5864], ["N", 0.3358, 0.4999, 0.5872], ["N", 0.5021, 0.8313, 0.5869], ["N", 0.5028, 0.3333, 0.5864], ["N", 0.6703, 0.667, 0.5868], ["N", 0.836, 0.0004, 0.5866], ["N", 0.6683, 0.1655, 0.5874], ["N", 0.8368, 0.5007, 0.5865], ["N", 0.0031, 0.8329, 0.587], ["N", 0.0003, 0.3331, 0.5865], ["Ga", 0.167, 0.6664, 0.5451], ["Ga", 0.3336, 0.9995, 0.5449], ["Ga", 0.1669, 0.1668, 0.5447], ["Ga", 0.3338, 0.5003, 0.5452], ["Ga", 0.5, 0.8329, 0.5451], ["Ga", 0.5006, 0.3336, 0.5447], ["Ga", 0.6672, 0.6667, 0.5449], ["Ga", 0.8337, 0.0003, 0.5449], ["Ga", 0.6668, 0.1663, 0.5453], ["Ga", 0.834, 0.5002, 0.5448], ["Ga", 0.0005, 0.8332, 0.545], ["Ga", 0.9998, 0.3332, 0.5449], ["N", 0.0, 0.5, 0.5312], ["N", 0.1667, 0.8333, 0.5312], ["N", 0.0, 0.0, 0.5312], ["N", 0.1667, 0.3333, 0.5312], ["N", 0.3333, 0.6667, 0.5312], ["N", 0.3333, 0.1667, 0.5312], ["N", 0.5, 0.5, 0.5312], ["N", 0.6667, 0.8333, 0.5312], ["N", 0.5, 0.0, 0.5312], ["N", 0.6667, 0.3333, 0.5312], ["N", 0.8333, 0.6667, 0.5312], ["N", 0.8333, 0.1667, 0.5312], ["Ga", 0.0, 0.5, 0.4893], ["Ga", 0.1667, 0.8333, 0.4893], ["Ga", 0.0, 0.0, 0.4893], ["Ga", 0.1667, 0.3333, 0.4893], ["Ga", 0.3333, 0.6667, 0.4893], ["Ga", 0.3333, 0.1667, 0.4893], ["Ga", 0.5, 0.5, 0.4893], ["Ga", 0.6667, 0.8333, 0.4893], ["Ga", 0.5, 0.0, 0.4893], ["Ga", 0.6667, 0.3333, 0.4893], ["Ga", 0.8333, 0.6667, 0.4893], ["Ga", 0.8333, 0.1667, 0.4893], ["N", 0.1667, 0.6667, 0.4756], ["N", 0.3333, 1.0, 0.4756], ["N", 0.1667, 0.1667, 0.4756], ["N", 0.3333, 0.5, 0.4756], ["N", 0.5, 0.8333, 0.4756], ["N", 0.5, 0.3333, 0.4756], ["N", 0.6667, 0.6667, 0.4756], ["N", 0.8333, 1.0, 0.4756], ["N", 0.6667, 0.1667, 0.4756], ["N", 0.8333, 0.5, 0.4756], ["N", 0.0, 0.8333, 0.4756], ["N", 1.0, 0.3333, 0.4756], ["Ga", 0.1667, 0.6667, 0.4337], ["Ga", 0.3333, 1.0, 0.4337], ["Ga", 0.1667, 0.1667, 0.4337], ["Ga", 0.3333, 0.5, 0.4337], ["Ga", 0.5, 0.8333, 0.4337], ["Ga", 0.5, 0.3333, 0.4337], ["Ga", 0.6667, 0.6667, 0.4337], ["Ga", 0.8333, 1.0, 0.4337], ["Ga", 0.6667, 0.1667, 0.4337], ["Ga", 0.8333, 0.5, 0.4337], ["Ga", 0.0, 0.8333, 0.4337], ["Ga", 1.0, 0.3333, 0.4337], ["N", 0.0, 0.5, 0.42], ["N", 0.1667, 0.8333, 0.42], ["N", 0.0, 0.0, 0.42], ["N", 0.1667, 0.3333, 0.42], ["N", 0.3333, 0.6667, 0.42], ["N", 0.3333, 0.1667, 0.42], ["N", 0.5, 0.5, 0.42], ["N", 0.6667, 0.8333, 0.42], ["N", 0.5, 0.0, 0.42], ["N", 0.6667, 0.3333, 0.42], ["N", 0.8333, 0.6667, 0.42], ["N", 0.8333, 0.1667, 0.42], ["Ga", 0.0, 0.5, 0.3782], ["Ga", 0.1667, 0.8333, 0.3782], ["Ga", 0.0, 0.0, 0.3782], ["Ga", 0.1667, 0.3333, 0.3782], ["Ga", 0.3333, 0.6667, 0.3782], ["Ga", 0.3333, 0.1667, 0.3782], ["Ga", 0.5, 0.5, 0.3782], ["Ga", 0.6667, 0.8333, 0.3782], ["Ga", 0.5, 0.0, 0.3782], ["Ga", 0.6667, 0.3333, 0.3782], ["Ga", 0.8333, 0.6667, 0.3782], ["Ga", 0.8333, 0.1667, 0.3782], ["N", 0.1667, 0.6667, 0.3645], ["N", 0.3333, 1.0, 0.3645], ["N", 0.1667, 0.1667, 0.3645], ["N", 0.3333, 0.5, 0.3645], ["N", 0.5, 0.8333, 0.3645], ["N", 0.5, 0.3333, 0.3645], ["N", 0.6667, 0.6667, 0.3645], ["N", 0.8333, 1.0, 0.3645], ["N", 0.6667, 0.1667, 0.3645], ["N", 0.8333, 0.5, 0.3645], ["N", 0.0, 0.8333, 0.3645], ["N", 1.0, 0.3333, 0.3645], ["H", 0.3333, 1.0, 0.3426], ["H", 0.1667, 0.1667, 0.3426], ["H", 0.3333, 0.5, 0.3426], ["H", 0.5, 0.8333, 0.3426], ["H", 0.6667, 0.6667, 0.3426], ["H", 0.6667, 0.1667, 0.3426], ["H", 0.8333, 0.5, 0.3426], ["H", 0.0, 0.8333, 0.3426], ["H", 1.0, 0.3333, 0.3426], ["Ga", 0.0038, 0.502, 0.0009], ["Ga", 0.1737, 0.8349, 0.9979], ["Ga", 0.0016, 0.9991, 0.0006], ["Ga", 0.1719, 0.3344, 0.0017], ["Ga", 0.3385, 0.6691, 0.0013], ["Ga", 0.332, 0.1626, 0.999], ["Ga", 0.5031, 0.4996, 0.9958], ["Ga", 0.6654, 0.8347, 0.9968], ["Ga", 0.5059, 0.0055, 0.0017], ["Ga", 0.6661, 0.3316, 0.008], ["Ga", 0.8315, 0.6663, 0.0009], ["Ga", 0.8397, 0.1707, 0.0007], ["N", 0.1694, 0.6691, 0.0138], ["N", 0.3353, 0.9997, 0.014], ["N", 0.1684, 0.1653, 0.0141], ["N", 0.341, 0.501, 0.0137], ["N", 0.5036, 0.8373, 0.014], ["N", 0.4989, 0.3327, 0.0132], ["N", 0.6642, 0.6674, 0.0124], ["N", 0.8331, 0.999, 0.013], ["N", 0.6742, 0.1698, 0.0157], ["N", 0.8342, 0.5, 0.0141], ["N", 0.0037, 0.8315, 0.0131], ["N", 0.0043, 0.3359, 0.0147], ["Ga", 0.1676, 0.668, 0.0555], ["Ga", 0.3329, 0.9995, 0.0554], ["Ga", 0.1667, 0.1662, 0.0557], ["Ga", 0.335, 0.5003, 0.0553], ["Ga", 0.5011, 0.8336, 0.0555], ["Ga", 0.4974, 0.3337, 0.0559], ["Ga", 0.6651, 0.6669, 0.0546], ["Ga", 0.8327, 0.9989, 0.055], ["Ga", 0.6677, 0.1654, 0.0572], ["Ga", 0.8353, 0.5018, 0.0566], ["Ga", 0.0015, 0.8335, 0.0552], ["Ga", 0.0006, 0.3335, 0.056], ["N", 0.0, 0.5, 0.0693], ["N", 0.1667, 0.8333, 0.0693], ["N", 0.0, 0.0, 0.0693], ["N", 0.1667, 0.3333, 0.0693], ["N", 0.3333, 0.6667, 0.0693], ["N", 0.3333, 0.1667, 0.0693], ["N", 0.5, 0.5, 0.0693], ["N", 0.6667, 0.8333, 0.0693], ["N", 0.5, 0.0, 0.0693], ["N", 0.6667, 0.3333, 0.0693], ["N", 0.8333, 0.6667, 0.0693], ["N", 0.8333, 0.1667, 0.0693], ["Ga", 0.0, 0.5, 0.1112], ["Ga", 0.1667, 0.8333, 0.1112], ["Ga", 0.0, 0.0, 0.1112], ["Ga", 0.1667, 0.3333, 0.1112], ["Ga", 0.3333, 0.6667, 0.1112], ["Ga", 0.3333, 0.1667, 0.1112], ["Ga", 0.5, 0.5, 0.1112], ["Ga", 0.6667, 0.8333, 0.1112], ["Ga", 0.5, 0.0, 0.1112], ["Ga", 0.6667, 0.3333, 0.1112], ["Ga", 0.8333, 0.6667, 0.1112], ["Ga", 0.8333, 0.1667, 0.1112], ["N", 0.1667, 0.6667, 0.1249], ["N", 0.3333, 1.0, 0.1249], ["N", 0.1667, 0.1667, 0.1249], ["N", 0.3333, 0.5, 0.1249], ["N", 0.5, 0.8333, 0.1249], ["N", 0.5, 0.3333, 0.1249], ["N", 0.6667, 0.6667, 0.1249], ["N", 0.8333, 1.0, 0.1249], ["N", 0.6667, 0.1667, 0.1249], ["N", 0.8333, 0.5, 0.1249], ["N", 0.0, 0.8333, 0.1249], ["N", 1.0, 0.3333, 0.1249], ["Ga", 0.1667, 0.6667, 0.1668], ["Ga", 0.3333, 1.0, 0.1668], ["Ga", 0.1667, 0.1667, 0.1668], ["Ga", 0.3333, 0.5, 0.1668], ["Ga", 0.5, 0.8333, 0.1668], ["Ga", 0.5, 0.3333, 0.1668], ["Ga", 0.6667, 0.6667, 0.1668], ["Ga", 0.8333, 1.0, 0.1668], ["Ga", 0.6667, 0.1667, 0.1668], ["Ga", 0.8333, 0.5, 0.1668], ["Ga", 0.0, 0.8333, 0.1668], ["Ga", 1.0, 0.3333, 0.1668], ["N", 0.0, 0.5, 0.1805], ["N", 0.1667, 0.8333, 0.1805], ["N", 0.0, 0.0, 0.1805], ["N", 0.1667, 0.3333, 0.1805], ["N", 0.3333, 0.6667, 0.1805], ["N", 0.3333, 0.1667, 0.1805], ["N", 0.5, 0.5, 0.1805], ["N", 0.6667, 0.8333, 0.1805], ["N", 0.5, 0.0, 0.1805], ["N", 0.6667, 0.3333, 0.1805], ["N", 0.8333, 0.6667, 0.1805], ["N", 0.8333, 0.1667, 0.1805], ["Ga", 0.0, 0.5, 0.2223], ["Ga", 0.1667, 0.8333, 0.2223], ["Ga", 0.0, 0.0, 0.2223], ["Ga", 0.1667, 0.3333, 0.2223], ["Ga", 0.3333, 0.6667, 0.2223], ["Ga", 0.3333, 0.1667, 0.2223], ["Ga", 0.5, 0.5, 0.2223], ["Ga", 0.6667, 0.8333, 0.2223], ["Ga", 0.5, 0.0, 0.2223], ["Ga", 0.6667, 0.3333, 0.2223], ["Ga", 0.8333, 0.6667, 0.2223], ["Ga", 0.8333, 0.1667, 0.2223], ["N", 0.1667, 0.6667, 0.236], ["N", 0.3333, 1.0, 0.236], ["N", 0.1667, 0.1667, 0.236], ["N", 0.3333, 0.5, 0.236], ["N", 0.5, 0.8333, 0.236], ["N", 0.5, 0.3333, 0.236], ["N", 0.6667, 0.6667, 0.236], ["N", 0.8333, 1.0, 0.236], ["N", 0.6667, 0.1667, 0.236], ["N", 0.8333, 0.5, 0.236], ["N", 0.0, 0.8333, 0.236], ["N", 1.0, 0.3333, 0.236], ["H", 0.3333, 1.0, 0.2579], ["H", 0.1667, 0.1667, 0.2579], ["H", 0.3333, 0.5, 0.2579], ["H", 0.5, 0.8333, 0.2579], ["H", 0.6667, 0.6667, 0.2579], ["H", 0.6667, 0.1667, 0.2579], ["H", 0.8333, 0.5, 0.2579], ["H", 0.0, 0.8333, 0.2579], ["H", 1.0, 0.3333, 0.2579], ["O", 0.3385, 0.4264, 0.8517], ["O", 0.6412, 0.8431, 0.9579], ["O", 0.4851, 0.9776, 0.6399], ["Sc", 0.6642, 0.1529, 0.7062], ["Lu", 0.3857, 0.6946, 0.7819], ["Sc", 0.1723, 0.4981, 0.9433], ["O", 0.1702, 0.0041, 0.6837], ["O", 0.4402, 0.3423, 0.7434], ["Sc", 0.2621, 0.3343, 0.8122], ["O", 0.1368, 0.4828, 0.6918], ["O", 0.2049, 0.9748, 0.7453], ["O", 0.0836, 0.3163, 0.7999], ["Sc", 0.9993, 0.3294, 0.6631], ["Sc", 0.3785, 0.2933, 0.9289], ["O", 0.6064, 0.6928, 0.9015], ["O", 0.8377, 0.3403, 0.6926], ["O", 0.9997, 0.4943, 0.6409], ["Sc", 0.1286, 0.7228, 0.781], ["Sc", 0.1913, 0.3871, 0.8839], ["O", 0.4376, 0.1615, 0.9095], ["O", 0.7172, 0.6172, 0.797], ["O", 0.298, 0.5556, 0.9086], ["O", 0.6405, 0.6235, 0.744], ["O", 0.3324, 0.8364, 0.6893], ["Sc", 0.5147, 0.3278, 0.6612], ["O", 0.864, 0.855, 0.6875], ["O", 0.0171, 0.3502, 0.9155], ["Lu", 0.0173, 0.1634, 0.9362], ["Sc", 0.3439, 0.8747, 0.7346], ["Sc", 0.1448, 0.3171, 0.7191], ["O", 0.681, 0.3544, 0.6392], ["O", 0.0078, 0.0001, 0.6398], ["O", 0.1907, 0.6218, 0.8072], ["Sc", 0.6911, 0.5814, 0.9277], ["O", 0.1735, 0.3366, 0.9625], ["O", 0.7637, 0.4517, 0.9174], ["Sc", 0.4698, 0.7209, 0.9288], ["Sc", 0.3485, 0.0029, 0.6646], ["Sc", 0.544, 0.5374, 0.866], ["O", 0.9006, 0.8749, 0.7457], ["O", 0.835, 0.0354, 0.9104], ["O", 0.335, 0.1534, 0.9602], ["Sc", 0.8273, 0.1748, 0.8754], ["Sc", 0.0575, 0.9944, 0.7195], ["Lu", 0.0732, 0.0001, 0.7822], ["O", 0.3304, 0.3349, 0.6901], ["O", 0.0144, 0.3515, 0.7423], ["O", 0.5576, 0.6861, 0.693], ["O", 0.8311, 0.6651, 0.9618], ["O", 0.8869, 0.777, 0.9083], ["O", 0.5243, 0.503, 0.6395], ["O", 0.1845, 0.853, 0.9574], ["O", 0.8496, 0.1625, 0.6405], ["Sc", 0.9944, 0.8241, 0.9438], ["Sc", 0.1728, 0.6564, 0.6659], ["O", 0.7799, 0.9953, 0.8566], ["O", 0.478, 0.8974, 0.9192], ["Sc", 0.0398, 0.44, 0.8225], ["O", 0.7591, 0.0427, 0.7456], ["O", 0.1962, 0.2396, 0.9079], ["O", 0.1711, 0.8273, 0.6408], ["O", 0.8446, 0.6671, 0.6408], ["Sc", 0.844, 0.0046, 0.6641], ["Sc", 0.6713, 0.0252, 0.9371], ["O", 0.5533, 0.2974, 0.7903], ["Sc", 0.8406, 0.6908, 0.7624], ["Sc", 0.6979, 0.3015, 0.8176], ["Sc", 0.7834, 0.8568, 0.8875], ["Sc", 0.8335, 0.4892, 0.6672], ["O", 0.5176, 0.4822, 0.9564], ["O", 0.7542, 0.1836, 0.7929], ["O", 0.6931, 0.2238, 0.856], ["O", 0.0243, 0.1729, 0.6882], ["O", 0.3285, 0.6684, 0.6409], ["Sc", 0.01, 0.8306, 0.6633], ["Sc", 0.6753, 0.6646, 0.6618], ["Sc", 0.6871, 0.8458, 0.7266], ["O", 0.3351, 0.6597, 0.9624], ["O", 0.3432, 0.1693, 0.6393], ["O", 0.8432, 0.1839, 0.9612], ["Sc", 0.5452, 0.4713, 0.7769], ["O", 0.6553, 0.4528, 0.8496], ["O", 0.3931, 0.5026, 0.7898], ["O", 0.2663, 0.1692, 0.7958], ["O", 0.9989, 0.7888, 0.7979], ["O", 0.7409, 0.736, 0.8495], ["O", 0.3499, 0.883, 0.779], ["O", 0.0008, 0.9918, 0.961], ["O", 0.9474, 0.5985, 0.7543], ["Sc", 0.6216, 0.2994, 0.8893], ["O", 0.0206, 0.3345, 0.8586], ["O", 0.5213, 0.0881, 0.7409], ["O", 0.5126, 0.1655, 0.6847], ["O", 0.6577, 0.4936, 0.6867], ["O", 0.5288, 0.4273, 0.9001], ["Sc", 0.189, 0.188, 0.662], ["O", 0.5036, 0.8191, 0.743], ["Sc", 0.6007, 0.0074, 0.7724], ["Sc", 0.3985, 0.1646, 0.7629], ["Sc", 0.0248, 0.5223, 0.7252], ["Sc", 0.8204, 0.6214, 0.8302], ["O", 0.1511, 0.3197, 0.639], ["Sc", 0.3807, 0.0068, 0.9379], ["Sc", 0.5099, 0.4924, 0.7127], ["O", 0.6821, 0.9861, 0.6908], ["O", 0.9073, 0.0201, 0.7977], ["O", 0.005, 0.5015, 0.9617], ["O", 0.6794, 0.8347, 0.6402], ["O", 0.5398, 0.0605, 0.9642], ["O", 0.0049, 0.6552, 0.6874], ["Lu", 0.5011, 0.8225, 0.6663], ["Sc", 0.8581, 0.3553, 0.9348], ["O", 0.09, 0.1537, 0.7455], ["Sc", 0.7479, 0.89, 0.8214], ["Sc", 0.9229, 0.1836, 0.7715], ["O", 0.8844, 0.4811, 0.8187], ["O", 0.7168, 0.1949, 0.9102], ["O", 0.2081, 0.6695, 0.745], ["O", 0.577, 0.8493, 0.8006]]}, "structure_after_r2scan": {"lattice_angstrom": [[9.567, 5.524, 0.0], [-9.567, 5.524, 0.0], [0.0, 0.0, 46.724]], "sites_fractional": [["Ga", 0.9991, 0.4972, 0.6007], ["Ga", 0.1677, 0.8304, 0.6006], ["Ga", 0.0007, 0.999, 0.6], ["Ga", 0.1651, 0.332, 0.6006], ["Ga", 0.3319, 0.6632, 0.6013], ["Ga", 0.3336, 0.1642, 0.5986], ["Ga", 0.5009, 0.4989, 0.6003], ["Ga", 0.6679, 0.8322, 0.5994], ["Ga", 0.4993, 0.9968, 0.6007], ["Ga", 0.6682, 0.3328, 0.6002], ["Ga", 0.8338, 0.6639, 0.6004], ["Ga", 0.8334, 0.1653, 0.6013], ["N", 0.1657, 0.6635, 0.5871], ["N", 0.3326, 0.9968, 0.5864], ["N", 0.1668, 0.1658, 0.5865], ["N", 0.3331, 0.4979, 0.5872], ["N", 0.4997, 0.8297, 0.5869], ["N", 0.5005, 0.3317, 0.5863], ["N", 0.6689, 0.6662, 0.5865], ["N", 0.8341, 0.9995, 0.5867], ["N", 0.6666, 0.1644, 0.5874], ["N", 0.8351, 0.4996, 0.5866], ["N", 0.0008, 0.8315, 0.5871], ["N", 0.9986, 0.3319, 0.5867], ["Ga", 0.1665, 0.6661, 0.5453], ["Ga", 0.3332, 0.9993, 0.5448], ["Ga", 0.1666, 0.1669, 0.5449], ["Ga", 0.3332, 0.4999, 0.5453], ["Ga", 0.4997, 0.8327, 0.5452], ["Ga", 0.5004, 0.3334, 0.5448], ["Ga", 0.6672, 0.6667, 0.5449], ["Ga", 0.8335, 0.0003, 0.545], ["Ga", 0.6668, 0.1663, 0.5454], ["Ga", 0.8339, 0.5002, 0.545], ["Ga", 0.0002, 0.8331, 0.5452], ["Ga", 0.9997, 0.3332, 0.5452], ["N", 0.0, 0.5, 0.5312], ["N", 0.1667, 0.8333, 0.5312], ["N", 0.0, 0.0, 0.5312], ["N", 0.1667, 0.3333, 0.5312], ["N", 0.3333, 0.6667, 0.5312], ["N", 0.3333, 0.1667, 0.5312], ["N", 0.5, 0.5, 0.5312], ["N", 0.6667, 0.8333, 0.5312], ["N", 0.5, 0.0, 0.5312], ["N", 0.6667, 0.3333, 0.5312], ["N", 0.8333, 0.6667, 0.5312], ["N", 0.8333, 0.1667, 0.5312], ["Ga", 0.0, 0.5, 0.4893], ["Ga", 0.1667, 0.8333, 0.4893], ["Ga", 0.0, 0.0, 0.4893], ["Ga", 0.1667, 0.3333, 0.4893], ["Ga", 0.3333, 0.6667, 0.4893], ["Ga", 0.3333, 0.1667, 0.4893], ["Ga", 0.5, 0.5, 0.4893], ["Ga", 0.6667, 0.8333, 0.4893], ["Ga", 0.5, 0.0, 0.4893], ["Ga", 0.6667, 0.3333, 0.4893], ["Ga", 0.8333, 0.6667, 0.4893], ["Ga", 0.8333, 0.1667, 0.4893], ["N", 0.1667, 0.6667, 0.4756], ["N", 0.3333, 1.0, 0.4756], ["N", 0.1667, 0.1667, 0.4756], ["N", 0.3333, 0.5, 0.4756], ["N", 0.5, 0.8333, 0.4756], ["N", 0.5, 0.3333, 0.4756], ["N", 0.6667, 0.6667, 0.4756], ["N", 0.8333, 1.0, 0.4756], ["N", 0.6667, 0.1667, 0.4756], ["N", 0.8333, 0.5, 0.4756], ["N", 0.0, 0.8333, 0.4756], ["N", 1.0, 0.3333, 0.4756], ["Ga", 0.1667, 0.6667, 0.4337], ["Ga", 0.3333, 1.0, 0.4337], ["Ga", 0.1667, 0.1667, 0.4337], ["Ga", 0.3333, 0.5, 0.4337], ["Ga", 0.5, 0.8333, 0.4337], ["Ga", 0.5, 0.3333, 0.4337], ["Ga", 0.6667, 0.6667, 0.4337], ["Ga", 0.8333, 1.0, 0.4337], ["Ga", 0.6667, 0.1667, 0.4337], ["Ga", 0.8333, 0.5, 0.4337], ["Ga", 0.0, 0.8333, 0.4337], ["Ga", 1.0, 0.3333, 0.4337], ["N", 0.0, 0.5, 0.42], ["N", 0.1667, 0.8333, 0.42], ["N", 0.0, 0.0, 0.42], ["N", 0.1667, 0.3333, 0.42], ["N", 0.3333, 0.6667, 0.42], ["N", 0.3333, 0.1667, 0.42], ["N", 0.5, 0.5, 0.42], ["N", 0.6667, 0.8333, 0.42], ["N", 0.5, 0.0, 0.42], ["N", 0.6667, 0.3333, 0.42], ["N", 0.8333, 0.6667, 0.42], ["N", 0.8333, 0.1667, 0.42], ["Ga", 0.0, 0.5, 0.3782], ["Ga", 0.1667, 0.8333, 0.3782], ["Ga", 0.0, 0.0, 0.3782], ["Ga", 0.1667, 0.3333, 0.3782], ["Ga", 0.3333, 0.6667, 0.3782], ["Ga", 0.3333, 0.1667, 0.3782], ["Ga", 0.5, 0.5, 0.3782], ["Ga", 0.6667, 0.8333, 0.3782], ["Ga", 0.5, 0.0, 0.3782], ["Ga", 0.6667, 0.3333, 0.3782], ["Ga", 0.8333, 0.6667, 0.3782], ["Ga", 0.8333, 0.1667, 0.3782], ["N", 0.1667, 0.6667, 0.3645], ["N", 0.3333, 1.0, 0.3645], ["N", 0.1667, 0.1667, 0.3645], ["N", 0.3333, 0.5, 0.3645], ["N", 0.5, 0.8333, 0.3645], ["N", 0.5, 0.3333, 0.3645], ["N", 0.6667, 0.6667, 0.3645], ["N", 0.8333, 1.0, 0.3645], ["N", 0.6667, 0.1667, 0.3645], ["N", 0.8333, 0.5, 0.3645], ["N", 0.0, 0.8333, 0.3645], ["N", 1.0, 0.3333, 0.3645], ["H", 0.3333, 1.0, 0.3426], ["H", 0.1667, 0.1667, 0.3426], ["H", 0.3333, 0.5, 0.3426], ["H", 0.5, 0.8333, 0.3426], ["H", 0.6667, 0.6667, 0.3426], ["H", 0.6667, 0.1667, 0.3426], ["H", 0.8333, 0.5, 0.3426], ["H", 0.0, 0.8333, 0.3426], ["H", 1.0, 0.3333, 0.3426], ["Ga", 0.0003, 0.5031, 0.0008], ["Ga", 0.1698, 0.8362, 0.9976], ["Ga", 0.999, 0.0008, 0.0001], ["Ga", 0.169, 0.3354, 0.0012], ["Ga", 0.3351, 0.6698, 0.0013], ["Ga", 0.3298, 0.1647, 0.999], ["Ga", 0.5002, 0.5013, 0.9959], ["Ga", 0.6621, 0.8364, 0.9965], ["Ga", 0.5026, 0.0067, 0.0014], ["Ga", 0.6634, 0.332, 0.0077], ["Ga", 0.8283, 0.6676, 0.0004], ["Ga", 0.8366, 0.1721, 0.0003], ["N", 0.1665, 0.6705, 0.0137], ["N", 0.3322, 0.0007, 0.0138], ["N", 0.1657, 0.1665, 0.014], ["N", 0.3378, 0.5019, 0.0136], ["N", 0.5005, 0.8385, 0.0139], ["N", 0.497, 0.3344, 0.0132], ["N", 0.6619, 0.6693, 0.0123], ["N", 0.8307, 0.0006, 0.0127], ["N", 0.6713, 0.1703, 0.0157], ["N", 0.8313, 0.5016, 0.014], ["N", 0.0007, 0.8331, 0.0129], ["N", 0.0018, 0.3371, 0.0145], ["Ga", 0.1672, 0.6683, 0.0553], ["Ga", 0.3324, 0.9995, 0.0552], ["Ga", 0.1663, 0.1664, 0.0554], ["Ga", 0.3345, 0.5003, 0.0551], ["Ga", 0.5008, 0.8339, 0.0553], ["Ga", 0.4971, 0.3339, 0.0557], ["Ga", 0.6648, 0.6672, 0.0544], ["Ga", 0.8323, 0.9991, 0.0547], ["Ga", 0.6675, 0.1655, 0.057], ["Ga", 0.8349, 0.502, 0.0564], ["Ga", 0.0011, 0.8338, 0.0549], ["Ga", 0.0004, 0.3336, 0.0557], ["N", 0.0, 0.5, 0.0693], ["N", 0.1667, 0.8333, 0.0693], ["N", 0.0, 0.0, 0.0693], ["N", 0.1667, 0.3333, 0.0693], ["N", 0.3333, 0.6667, 0.0693], ["N", 0.3333, 0.1667, 0.0693], ["N", 0.5, 0.5, 0.0693], ["N", 0.6667, 0.8333, 0.0693], ["N", 0.5, 0.0, 0.0693], ["N", 0.6667, 0.3333, 0.0693], ["N", 0.8333, 0.6667, 0.0693], ["N", 0.8333, 0.1667, 0.0693], ["Ga", 0.0, 0.5, 0.1112], ["Ga", 0.1667, 0.8333, 0.1112], ["Ga", 0.0, 0.0, 0.1112], ["Ga", 0.1667, 0.3333, 0.1112], ["Ga", 0.3333, 0.6667, 0.1112], ["Ga", 0.3333, 0.1667, 0.1112], ["Ga", 0.5, 0.5, 0.1112], ["Ga", 0.6667, 0.8333, 0.1112], ["Ga", 0.5, 0.0, 0.1112], ["Ga", 0.6667, 0.3333, 0.1112], ["Ga", 0.8333, 0.6667, 0.1112], ["Ga", 0.8333, 0.1667, 0.1112], ["N", 0.1667, 0.6667, 0.1249], ["N", 0.3333, 1.0, 0.1249], ["N", 0.1667, 0.1667, 0.1249], ["N", 0.3333, 0.5, 0.1249], ["N", 0.5, 0.8333, 0.1249], ["N", 0.5, 0.3333, 0.1249], ["N", 0.6667, 0.6667, 0.1249], ["N", 0.8333, 1.0, 0.1249], ["N", 0.6667, 0.1667, 0.1249], ["N", 0.8333, 0.5, 0.1249], ["N", 0.0, 0.8333, 0.1249], ["N", 1.0, 0.3333, 0.1249], ["Ga", 0.1667, 0.6667, 0.1668], ["Ga", 0.3333, 1.0, 0.1668], ["Ga", 0.1667, 0.1667, 0.1668], ["Ga", 0.3333, 0.5, 0.1668], ["Ga", 0.5, 0.8333, 0.1668], ["Ga", 0.5, 0.3333, 0.1668], ["Ga", 0.6667, 0.6667, 0.1668], ["Ga", 0.8333, 1.0, 0.1668], ["Ga", 0.6667, 0.1667, 0.1668], ["Ga", 0.8333, 0.5, 0.1668], ["Ga", 0.0, 0.8333, 0.1668], ["Ga", 1.0, 0.3333, 0.1668], ["N", 0.0, 0.5, 0.1805], ["N", 0.1667, 0.8333, 0.1805], ["N", 0.0, 0.0, 0.1805], ["N", 0.1667, 0.3333, 0.1805], ["N", 0.3333, 0.6667, 0.1805], ["N", 0.3333, 0.1667, 0.1805], ["N", 0.5, 0.5, 0.1805], ["N", 0.6667, 0.8333, 0.1805], ["N", 0.5, 0.0, 0.1805], ["N", 0.6667, 0.3333, 0.1805], ["N", 0.8333, 0.6667, 0.1805], ["N", 0.8333, 0.1667, 0.1805], ["Ga", 0.0, 0.5, 0.2223], ["Ga", 0.1667, 0.8333, 0.2223], ["Ga", 0.0, 0.0, 0.2223], ["Ga", 0.1667, 0.3333, 0.2223], ["Ga", 0.3333, 0.6667, 0.2223], ["Ga", 0.3333, 0.1667, 0.2223], ["Ga", 0.5, 0.5, 0.2223], ["Ga", 0.6667, 0.8333, 0.2223], ["Ga", 0.5, 0.0, 0.2223], ["Ga", 0.6667, 0.3333, 0.2223], ["Ga", 0.8333, 0.6667, 0.2223], ["Ga", 0.8333, 0.1667, 0.2223], ["N", 0.1667, 0.6667, 0.236], ["N", 0.3333, 1.0, 0.236], ["N", 0.1667, 0.1667, 0.236], ["N", 0.3333, 0.5, 0.236], ["N", 0.5, 0.8333, 0.236], ["N", 0.5, 0.3333, 0.236], ["N", 0.6667, 0.6667, 0.236], ["N", 0.8333, 1.0, 0.236], ["N", 0.6667, 0.1667, 0.236], ["N", 0.8333, 0.5, 0.236], ["N", 0.0, 0.8333, 0.236], ["N", 1.0, 0.3333, 0.236], ["H", 0.3333, 1.0, 0.2579], ["H", 0.1667, 0.1667, 0.2579], ["H", 0.3333, 0.5, 0.2579], ["H", 0.5, 0.8333, 0.2579], ["H", 0.6667, 0.6667, 0.2579], ["H", 0.6667, 0.1667, 0.2579], ["H", 0.8333, 0.5, 0.2579], ["H", 0.0, 0.8333, 0.2579], ["H", 1.0, 0.3333, 0.2579], ["O", 0.3154, 0.4255, 0.8518], ["O", 0.6325, 0.8452, 0.9578], ["O", 0.4775, 0.9735, 0.6392], ["Sc", 0.6541, 0.1488, 0.7079], ["Lu", 0.3504, 0.6941, 0.7821], ["Sc", 0.162, 0.4984, 0.9433], ["O", 0.1598, 0.9976, 0.6854], ["O", 0.3673, 0.3384, 0.7426], ["Sc", 0.2261, 0.3334, 0.8128], ["O", 0.129, 0.4787, 0.693], ["O", 0.1557, 0.957, 0.7478], ["O", 0.0479, 0.3172, 0.8003], ["Sc", 0.9952, 0.3248, 0.6643], ["Sc", 0.3642, 0.2962, 0.9286], ["O", 0.5937, 0.6944, 0.9019], ["O", 0.8282, 0.3369, 0.6935], ["O", 0.9943, 0.4887, 0.6413], ["Sc", 0.1031, 0.737, 0.7786], ["Sc", 0.1712, 0.3888, 0.8837], ["O", 0.4232, 0.1636, 0.9093], ["O", 0.6796, 0.6061, 0.7955], ["O", 0.2864, 0.5569, 0.9085], ["O", 0.6085, 0.6018, 0.7431], ["O", 0.3249, 0.8316, 0.6885], ["Sc", 0.5047, 0.3231, 0.6612], ["O", 0.8573, 0.8507, 0.6867], ["O", 0.0066, 0.3536, 0.9155], ["Lu", 0.0042, 0.1631, 0.9354], ["Sc", 0.3246, 0.8715, 0.7327], ["Sc", 0.1289, 0.3101, 0.7236], ["O", 0.6767, 0.3518, 0.639], ["O", 0.002, 0.9957, 0.6397], ["O", 0.1557, 0.6294, 0.8061], ["Sc", 0.679, 0.5846, 0.9273], ["O", 0.165, 0.3359, 0.962], ["O", 0.7514, 0.4544, 0.9171], ["Sc", 0.4584, 0.7222, 0.9288], ["Sc", 0.3422, 0.0004, 0.6642], ["Sc", 0.5216, 0.5357, 0.8656], ["O", 0.8536, 0.8675, 0.7449], ["O", 0.8218, 0.037, 0.9096], ["O", 0.3288, 0.1582, 0.9603], ["Sc", 0.8065, 0.177, 0.8742], ["Sc", 0.0229, 0.9828, 0.7187], ["Lu", 0.0301, 0.9956, 0.7824], ["O", 0.3417, 0.3279, 0.6851], ["O", 0.9985, 0.3517, 0.7432], ["O", 0.546, 0.6848, 0.6926], ["O", 0.824, 0.6688, 0.9613], ["O", 0.8741, 0.7804, 0.9076], ["O", 0.5244, 0.5047, 0.6389], ["O", 0.1764, 0.8563, 0.9573], ["O", 0.8447, 0.1602, 0.6407], ["Sc", 0.9849, 0.8255, 0.9427], ["Sc", 0.1655, 0.6491, 0.6662], ["O", 0.7536, 0.9941, 0.8564], ["O", 0.4664, 0.8994, 0.9195], ["Sc", 0.01, 0.4472, 0.8223], ["O", 0.7229, 0.0591, 0.7437], ["O", 0.182, 0.2411, 0.9072], ["O", 0.1648, 0.8237, 0.6406], ["O", 0.8392, 0.6643, 0.6408], ["Sc", 0.8371, 0.0009, 0.6635], ["Sc", 0.6609, 0.0272, 0.9366], ["O", 0.5131, 0.2923, 0.7871], ["Sc", 0.8043, 0.6812, 0.7609], ["Sc", 0.6604, 0.3053, 0.8175], ["Sc", 0.7674, 0.8574, 0.8866], ["Sc", 0.8229, 0.4819, 0.6672], ["O", 0.5091, 0.4859, 0.9565], ["O", 0.7174, 0.1865, 0.7929], ["O", 0.6722, 0.2275, 0.8555], ["O", 0.0187, 0.1674, 0.6892], ["O", 0.3212, 0.663, 0.6406], ["Sc", 0.0055, 0.8252, 0.6636], ["Sc", 0.6711, 0.6625, 0.6622], ["Sc", 0.6634, 0.8549, 0.7266], ["O", 0.3252, 0.6582, 0.9626], ["O", 0.3344, 0.1611, 0.6388], ["O", 0.834, 0.1854, 0.9609], ["Sc", 0.5026, 0.4664, 0.7757], ["O", 0.6253, 0.4487, 0.8479], ["O", 0.3575, 0.504, 0.791], ["O", 0.2245, 0.1659, 0.7958], ["O", 0.9582, 0.7825, 0.7977], ["O", 0.7119, 0.7337, 0.8486], ["O", 0.3259, 0.8884, 0.778], ["O", 0.9933, 0.9938, 0.9605], ["O", 0.9264, 0.6044, 0.7522], ["Sc", 0.6053, 0.3018, 0.8892], ["O", 0.0004, 0.3408, 0.8584], ["O", 0.4821, 0.0845, 0.74], ["O", 0.5064, 0.1605, 0.6839], ["O", 0.648, 0.4909, 0.6869], ["O", 0.5147, 0.4298, 0.9002], ["Sc", 0.1813, 0.1796, 0.6623], ["O", 0.4797, 0.8198, 0.7432], ["Sc", 0.561, 0.0107, 0.7731], ["Sc", 0.3526, 0.1602, 0.7616], ["Sc", 0.0078, 0.5215, 0.7249], ["Sc", 0.7945, 0.6252, 0.8277], ["O", 0.1434, 0.3139, 0.6395], ["Sc", 0.3722, 0.0116, 0.9378], ["Sc", 0.4878, 0.4882, 0.7103], ["O", 0.6729, 0.9818, 0.6906], ["O", 0.864, 0.0179, 0.7968], ["O", 0.9949, 0.5011, 0.9617], ["O", 0.6739, 0.8325, 0.6399], ["O", 0.5327, 0.0659, 0.9642], ["O", 0.9979, 0.6501, 0.6871], ["Lu", 0.4935, 0.8195, 0.6653], ["Sc", 0.8467, 0.3582, 0.9343], ["O", 0.0494, 0.1382, 0.7463], ["Sc", 0.7095, 0.8868, 0.8213], ["Sc", 0.8854, 0.1862, 0.7724], ["O", 0.8499, 0.4785, 0.8178], ["O", 0.7035, 0.1978, 0.91], ["O", 0.1881, 0.6707, 0.7451], ["O", 0.541, 0.852, 0.8009]]}, "definitions": "The barrier for holes is the channel's valence edge less the insulator's, and that for electrons is the insulator's conduction edge less the channel's. By our own rule, the glass's valence edge passes over one filled level for every 20 anions, which in oxides usually puts it 0.2 to 0.7 eV under the highest, and with nitrogen can put it further. Its conduction edge passes over up to as many empty levels that are spread over fewer than ten atoms.", "run_times": ["r²SCAN and HSE06 on the channel's crystal (4 atoms): 11 s on 16 vCPUs (Intel Xeon).", "melt, quench and vibrations of the glass with PET-MAD, 6 runs (105 atoms): 1,965 to 2,564 s each on 4 vCPUs (AMD EPYC).", "r²SCAN relaxation of the glass in the DFT code, 6 runs (105 atoms): 115 to 315 s each on 16 vCPUs (AMD EPYC).", "levels of the glass in the DFT code, once with HSE06 and twice with dielectric-dependent PBE0, 6 runs (105 atoms): 266 to 938 s each on 16 vCPUs (AMD EPYC, Intel Xeon).", "melt and quench of the insulator on the channel with PET-MAD, 10 runs (287 atoms): 831 to 2,193 s each on 16 vCPUs (AMD EPYC, Intel Xeon).", "r²SCAN relaxation of the stack in the DFT code, 10 runs (377 atoms): 356 to 1,057 s each on 16 vCPUs (AMD EPYC, Intel Xeon)."]}